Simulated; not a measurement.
{"formula": "VFeB", "space_group": "Cmcm", "property": "magnetic ground state among collinear orders", "method": {"name": "r²SCAN", "program": "dft", "known_error": "On metals of V to Ni other than oxides and halides in our tests, it told rightly whether a magnet has a net moment or is an antiferromagnet in 82 of 96, made strong magnets' net moments 14% too large on average, and gave moments to 13 of 22 that have no magnetic order. Its competing phases and elements may have used any of our builds. Put on one zero, their energies agreed within 0.13 meV per atom in nine of ten, but about one magnetic run in fifty ended in another state."}, "notes": ["The moments are spins alone, and a site's is that within a sphere whose radius is about 0.4 of its atom's shortest bond.", "The polarisation is averaged over about 0.1 eV.", "Moments that are too large can reverse the polarisation's sign, as they do in iron.", "r²SCAN puts the magnetic metals Cr, Fe and Co too low in energy beside many of their compounds, so one that has been made can seem unstable, most of all where that element is among its competing phases.", "In our tests r²SCAN made most magnetic metals' net moments too large, a few by over half. A weak moment can be several times too large, and even a large one may not be real."], "caution": "Some of these results are doubtful; see the notes after them.", "values": {"magnetic_order": "ferrimagnetic", "kind_of_order_is_decided_in_this_method": true, "net_moment_μB_per_formula_unit": 2.02, "magnetisation_T": 0.79, "site_moments_μB": {"V": -0.4, "Fe": 2.56}, "spin_polarisation_at_fermi_level_percent": 15, "list_of_orders": [{"order": "parallel spins on Fe with V opposed", "energy_meV_per_magnetic_atom": 0}, {"order": "spins opposed in none of the Fe–Fe pairs at 2.48 Å, all at 5.60 Å and all at 6.89 Å", "energy_meV_per_magnetic_atom": 28}, {"order": "spins opposed in 1/4 of the Fe–Fe pairs at 2.48 Å, 1/4 at 5.60 Å and 1/4 at 6.89 Å", "energy_meV_per_magnetic_atom": 162}, {"order": "spins opposed in half of the Fe–Fe pairs at 2.48 Å, half at 5.60 Å and none at 6.89 Å", "energy_meV_per_magnetic_atom": 267}, {"order": "spins opposed in all of the Fe–Fe pairs at 2.48 Å, none at 5.60 Å and all at 6.89 Å", "energy_meV_per_magnetic_atom": 457}]}, "structure": {"cell": {"a": 3.005, "b": 13.446, "c": 2.936}, "sites": [["V", "4c", 0, 0.0893, 0.25], ["Fe", "4c", 0, 0.2991, 0.25], ["B", "4c", 0, 0.4648, 0.25]], "relaxed_in": "r²SCAN", "starting_structure": "a guess, made by putting other elements into a known structure and scaling its cell"}, "ground_state": {"method": "r²SCAN", "program": "dft", "energy_above_hull_meV_per_atom": 50}, "notes_on_the_results": {"notes": ["By their coarse meshes of k-points, the list's energies can be several meV off.", "This is the lowest state found from 12 collinear starts. The list's distances and energies, per Fe, are from rougher runs with fewer k-points, on the structure relaxed from parallel spins. With the two compared states relaxed and with the full k-points, the best other state whose large spins aren't parallel lies 27 meV per Fe higher. The list leaves out further states, from +268 up."]}}